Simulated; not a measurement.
{"formula": "NaMn3(HPO4)2(PO4)", "space_group": "C2/c", "property": "electronic permittivity and Born charges", "method": {"name": "HSE06 perturbation theory, with the ions held, on the structure from r²SCAN+U (U = 1.7 eV on Mn), in its magnetic order", "program": "dft", "known_error": "In our tests of HSE06 on 15 magnetic insulators, beside four in which it gave no value or didn't finish, the electronic permittivity was typically 6% from the measured one, and no crystal's mean error was much over 10%, except in two compounds of Eu, whose values were 20 and 51% too high, but no tested crystal was molecular or hydrogen-bonded."}, "notes": ["The indices and the reflectance, at normal incidence, hold well below the gap and above the vibrations, and the polarisability is by Clausius and Mossotti's relation. A single permittivity is a mean over directions, and the single index and the reflectance follow from the mean electronic permittivity. The principal indices are listed lowest first, and the birefringence is their spread.", "Tensors have x along a and y in the plane of a and b, and a Born tensor is that of the atom at its site's listed position, with a row for each direction of the field. An element's sites are numbered in the structure's order.", "The structure's stability wasn't tested in HSE06.", "The remaining notes are on the crystal's structure and ground state.", "In our tests on oxides of divalent Mn or Ni, the gap in r²SCAN with a U was mostly too narrow, by up to 1.8 eV.", "r²SCAN+U can choose the wrong magnetic order, or give one to a crystal that really has none."], "caution": "The crystal's structure or ground state is in some doubt; see the notes after the results.", "structure": {"cell": {"a": 12.191, "b": 12.395, "c": 6.662, "beta": 114.63}, "sites": [["Na", "4e", 0, 0.0498, 0.25], ["Mn", "4e", 0, 0.7189, 0.25], ["Mn", "8f", 0.2145, 0.1618, 0.6337], ["H", "8f", 0.1242, 0.4921, 0.812], ["P", "4e", 0, 0.3192, 0.25], ["P", "8f", 0.2121, 0.1093, 0.1099], ["O", "8f", 0.0374, 0.2466, 0.4581], ["O", "8f", 0.1048, 0.3924, 0.2621], ["O", "8f", 0.1492, 0.0012, 0.0918], ["O", "8f", 0.1502, 0.4119, 0.8475], ["O", "8f", 0.1539, 0.1726, 0.8933], ["O", "8f", 0.212, 0.1751, 0.3026]], "relaxed_in": "r²SCAN+U (U = 1.7 eV on Mn)", "starting_structure": "a calculated one from the Materials Project"}, "values": {"electronic_permittivity": 2.77, "refractive_index": 1.66, "principal_refractive_indices": [1.647, 1.658, 1.688], "birefringence": 0.041, "reflectance_below_the_gap": 0.062, "electronic_polarisability_Å3_per_formula_unit": 20.3, "electronic_permittivity_tensor": [[2.73, 0, -0.02], [0, 2.85, 0], [-0.02, 0, 2.73]], "born_charges_e": [{"site": "Na", "mean": 1.16, "tensor": [[1.28, 0, 0.09], [0, 1.14, 0], [0.05, 0, 1.06]]}, {"site": "Mn1", "mean": 2.51, "tensor": [[2.8, 0, -0.02], [0, 2.13, 0], [0.01, 0, 2.59]]}, {"site": "Mn2", "mean": 2.43, "tensor": [[2.4, -0.25, -0.14], [0.03, 2.51, -0.01], [-0.14, -0.02, 2.37]]}, {"site": "H", "mean": 0.95, "tensor": [[0.41, -0.63, 0.12], [-0.37, 2.07, -0.35], [0.06, -0.32, 0.36]]}, {"site": "P1", "mean": 3.62, "tensor": [[3.8, 0, 0.15], [0, 3.33, 0], [0.18, 0, 3.74]]}, {"site": "P2", "mean": 3.53, "tensor": [[3.14, -0.24, -0.11], [-0.03, 3.74, 0.08], [-0.1, -0.03, 3.72]]}, {"site": "O1", "mean": -1.82, "tensor": [[-1.56, 0.17, 0.05], [0.1, -1.53, 0.59], [0.1, 0.58, -2.36]]}, {"site": "O2", "mean": -1.84, "tensor": [[-2.24, -0.7, -0.24], [-0.54, -2.15, -0.17], [-0.29, -0.2, -1.12]]}, {"site": "O3", "mean": -1.68, "tensor": [[-1.34, -0.26, -0.02], [-0.31, -2.51, -0.07], [-0.02, -0.02, -1.18]]}, {"site": "O4", "mean": -1.67, "tensor": [[-2.03, 0.38, -0.29], [0.32, -1.99, 0.16], [-0.27, 0.15, -1.0]]}, {"site": "O5", "mean": -1.79, "tensor": [[-1.41, 0.26, 0.06], [0.19, -1.62, 0.6], [0.1, 0.63, -2.34]]}, {"site": "O6", "mean": -1.76, "tensor": [[-1.32, 0.23, 0.46], [0.11, -1.81, -0.57], [0.43, -0.55, -2.14]]}]}, "ground_state": {"method": "r²SCAN+U", "program": "dft", "energy_above_hull_meV_per_atom": 0, "magnetic_order": "antiferromagnetic", "kind_of_order_is_decided_in_this_method": false}, "notes_on_the_results": {"notes": ["The remaining notes are on the crystal's structure and ground state.", "The magnetic order is undecided, since the lowest states are too close to rank with confidence.", "The gap depends on the order: in r²SCAN+U and on the same k-points, another state, with a net moment of 5.0 μB per formula unit, has a gap that is 0.06 eV wider."]}, "run_times": {"this_property": ["HSE06 single point (42 atoms, 12 k-points, spin-polarised): 2.9 min on 16 vCPUs (Intel Xeon).", "HSE06 DFPT permittivity and Born charges with their ground state (42 atoms, 12 k-points, further k-points of its own for the field's response, spin-polarised): 15 min on 32 vCPUs (Intel Xeon).", "Together these used 8.6 vCPU-hours."]}}